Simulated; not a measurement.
{"material": "amorphous SiO₂/largely crystalline HfO₂ with an oxide layer of 50% Ce and 50% Li", "family": "dipole layers between amorphous silica and largely crystalline hafnia", "design": {"dopant": "Li", "codopant": "Ce", "share": 50}, "added_cations_1e14_per_cm2": {"Ce": 3.63, "Li": 3.63}, "method": "Learned potentials made this structure. NEP89 quenched the two films, and PET-MAD relaxed them, and then, with every mass set to 25 u, melted the middle of the stack at 5000 K, held it at 3200 K for 4.5 ps, cooled it to 1400 K in 9 ps and then to 100 K, and relaxed it. r²SCAN at 500 eV (PAW, Γ point, dipole correction) then relaxed it for up to 12 steps, towards 0.12 eV/Å. Atoms tagged 0 stayed where the potentials put them, and those tagged 2 moved as one body. The undoped stacks' and crystalline oxides' values were calculated beforehand in the DFT code, with the same PAW files. A threshold shift is the vacuum step of a blank, which is the same stack with a layer of HfO₂, less this stack's.", "check_against_measurements": "This method missed its check: for six elements, differences between mean shifts were 0.32 V off, where 0.25 was allowed and predicting no change gives 0.44. That supports a large change's direction, and not its size. The other quantities are unchecked. No measured shift was compared for Ce. No measured shift was compared for Li.", "limits": "There is no silicon channel, gate metal or fixed charge, and the layer was put at the interface by hand. The potentials have no explicit long-range electrostatics. PET-MAD's energies favour large dipoles more than r²SCAN's do, so it probably exaggerates differences between layers. The slab's free faces can set its gap. The melt's height is fixed by an assumed volume for each oxide, which the added thickness mostly repeats.", "note": "This is one small glass. Its step scatters from glass to glass by 0.6 to 1.2 V, depending on the layer, so only the mean of many is a prediction. A state's shares are as the DFT code divides it among the atoms, and another division would give other shares.", "zero_of_the_shifts": "The blank only adds HfO₂ to HfO₂, which should shift nothing, yet its vacuum step lies 0.26 ± 0.05 V from that of the stack with no layer, for an unknown cause. So the zero of these shifts is unsure by about that much, and those from the blank were mostly more negative than the measured ones.", "threshold_shift_of_all_cells_V": {"mean": -0.729, "standard_error": 0.064, "cells": 121, "mean_from_the_stack_with_no_layer": -0.467}, "r2SCAN": {"vacuum_step_hafnia_less_silica_eV": -0.276, "slab_gap_eV": 1.128, "highest_filled_state_shares": {"Si": 0.0, "O": 0.95, "Hf": 0.05, "Li": 0.0, "Ce": 0.0}, "lowest_empty_state_shares": {"Si": 0.0, "O": 0.03, "Hf": 0.0, "Li": 0.0, "Ce": 0.97}, "threshold_shift_V": -1.503, "largest_force_left_eV_per_angstrom": 0.079, "dopants": {"Ce": {"effective_coordination_number": 5.12, "oxygen_bond_angstrom": 2.252, "share_of_its_oxygens_on_Si": 0.5, "share_of_its_oxygens_on_Hf": 0.6}, "Li": {"effective_coordination_number": 3.39, "oxygen_bond_angstrom": 1.953, "share_of_its_oxygens_on_Si": 0.64, "share_of_its_oxygens_on_Hf": 0.64}}, "Si_O_Si_bridges": 36, "oxygens_on_one_Si": 23, "O_O_bonds": 0}, "structure_from_the_learned_potentials": {"cell_angstrom": [10.5, 10.5, 29.0], "elements": "Si O O Si O O O O O O O O O O Si O O O O Si O Si O Si O O O Si O O Si O Si Si O O O O O Si O O Si Si Si Si Si O O O O O O Si Si O O O Si Si Si Si O O O O O O Si Si O O O O O Hf O O Hf Hf O O O Hf Hf O Hf O Hf O O Hf O O O O O O O O O O Hf Hf O Hf O Hf Hf Hf O O Hf O O O O O O O O Hf O O O O O O Hf O O Hf O Hf Hf O Hf O Hf Hf Hf O O O Li Ce Li O Ce O Li O O O Ce O O Ce Li O O O", "tags": "011000001100101101111111010100100110011011101011111001101100001100000110122221121212221222111222221221211121111121112211121121211222111122212122111111111111111111", "positions_angstrom": [[5.218, 5.362, 8.26], [2.39, 6.775, 13.612], [8.267, 3.719, 9.689], [4.324, 3.213, 6.372], [1.137, 1.319, 6.187], [6.629, 0.207, 6.39], [0.399, 10.289, 8.342], [4.559, 6.758, 7.702], [1.327, 6.557, 11.428], [2.338, 10.299, 13.633], [2.836, 3.386, 5.73], [2.194, 7.564, 6.917], [8.57, 10.347, 13.115], [7.838, 1.337, 8.507], [1.009, 3.047, 9.492], [8.654, 6.211, 10.133], [4.456, 1.588, 6.5], [8.885, 8.859, 9.871], [3.529, 3.781, 17.044], [9.301, 3.903, 13.638], [5.489, 5.288, 9.833], [4.086, 10.12, 9.576], [4.705, 2.762, 11.449], [3.173, 3.141, 11.742], [0.028, 6.51, 5.769], [5.779, 5.183, 17.402], [10.154, 7.907, 7.922], [8.307, 7.669, 10.832], [5.563, 3.87, 5.496], [4.366, 4.037, 7.794], [9.998, 5.256, 16.218], [4.326, 9.26, 6.549], [7.028, 4.199, 6.197], [9.318, 4.977, 9.382], [5.755, 6.022, 12.603], [3.38, 8.829, 8.914], [7.637, 2.713, 6.406], [3.593, 0.097, 10.925], [2.567, 2.444, 13.075], [1.472, 2.885, 6.466], [3.846, 7.167, 11.232], [6.783, 1.825, 13.367], [4.854, 4.492, 16.241], [0.607, 7.782, 6.599], [2.744, 6.259, 12.123], [0.201, 0.11, 6.72], [8.21, 1.36, 12.759], [3.214, 4.727, 12.022], [9.457, 2.305, 13.305], [7.158, 7.289, 15.414], [0.953, 8.903, 10.313], [1.792, 2.91, 8.058], [9.182, 0.542, 6.409], [5.409, 7.383, 11.805], [8.626, 2.1, 9.71], [9.522, 5.233, 7.819], [8.068, 1.6, 11.128], [2.138, 2.73, 10.572], [10.381, 8.952, 9.155], [7.81, 1.194, 6.905], [5.103, 0.162, 6.942], [3.623, 8.076, 7.488], [0.315, 4.484, 9.804], [10.238, 2.014, 9.559], [5.194, 0.178, 8.549], [0.514, 9.245, 5.885], [6.644, 5.122, 7.492], [0.252, 3.848, 5.993], [9.777, 5.136, 6.231], [2.709, 1.281, 14.134], [10.36, 6.454, 15.232], [8.309, 4.967, 5.51], [2.892, 8.212, 15.954], [5.538, 8.504, 21.68], [5.539, 5.785, 21.495], [2.041, 7.039, 23.077], [2.04, 5.786, 21.495], [5.19, 0.823, 17.219], [8.978, 5.813, 19.434], [5.536, 1.784, 23.069], [9.088, 7.714, 18.928], [3.786, 0.491, 23.433], [3.654, 1.635, 19.122], [7.287, 9.622, 21.966], [0.288, 4.377, 21.983], [2.035, 3.259, 21.687], [3.466, 8.37, 17.961], [7.285, 2.931, 23.503], [9.035, 1.784, 23.071], [9.038, 3.262, 21.69], [1.415, 1.986, 18.11], [0.197, 6.855, 13.173], [5.716, 3.309, 15.604], [7.287, 8.186, 23.499], [2.031, 0.535, 21.482], [9.042, 5.79, 21.502], [9.035, 0.537, 21.482], [2.04, 8.506, 21.679], [6.294, 9.814, 14.979], [0.286, 2.93, 23.504], [5.536, 0.533, 21.481], [5.194, 8.535, 12.905], [3.788, 4.374, 21.976], [1.978, 0.456, 19.367], [3.682, 9.59, 19.692], [3.308, 1.726, 17.028], [3.789, 8.187, 23.498], [2.039, 4.847, 18.689], [5.52, 0.813, 19.226], [1.487, 9.571, 15.385], [7.164, 10.015, 19.764], [5.3, 8.021, 17.361], [5.539, 7.038, 23.078], [10.331, 10.134, 16.437], [8.169, 1.14, 15.72], [2.473, 10.168, 17.478], [7.285, 0.489, 23.438], [3.791, 5.742, 23.45], [9.088, 1.296, 18.42], [7.961, 9.14, 17.2], [1.693, 1.386, 15.467], [3.789, 9.622, 21.962], [7.698, 4.262, 19.935], [3.784, 4.482, 19.773], [7.289, 5.743, 23.456], [8.827, 5.621, 17.323], [9.039, 8.508, 21.688], [0.326, 9.848, 19.766], [5.776, 4.628, 19.297], [5.538, 3.258, 21.684], [0.296, 5.743, 23.459], [2.035, 1.784, 23.07], [0.283, 4.768, 19.725], [6.199, 1.363, 15.264], [7.231, 7.285, 17.457], [6.906, 6.42, 19.245], [0.29, 9.624, 21.964], [0.283, 0.489, 23.439], [9.041, 7.041, 23.084], [8.937, 9.776, 18.876], [7.288, 4.376, 21.981], [7.896, 4.352, 12.978], [3.786, 2.932, 23.499], [0.293, 8.187, 23.498], [2.207, 7.676, 10.183], [5.117, 7.833, 14.879], [1.9, 9.963, 11.665], [6.651, 7.826, 10.828], [6.292, 4.179, 11.615], [10.446, 4.854, 13.08], [2.448, 6.232, 15.39], [0.822, 4.707, 17.0], [8.991, 7.55, 12.292], [4.068, 1.326, 15.003], [8.469, 9.32, 14.977], [0.212, 8.71, 14.186], [4.32, 5.709, 15.344], [10.019, 1.818, 16.647], [8.227, 2.428, 19.7], [6.206, 2.588, 19.09], [2.498, 6.708, 18.4], [9.415, 3.956, 15.326]]}, "structure_after_r2SCAN": {"cell_angstrom": [10.5, 10.5, 29.0], "elements": "Si O O Si O O O O O O O O O O Si O O O O Si O Si O Si O O O Si O O Si O Si Si O O O O O Si O O Si Si Si Si Si O O O O O O Si Si O O O Si Si Si Si O O O O O O Si Si O O O O O Hf O O Hf Hf O O O Hf Hf O Hf O Hf O O Hf O O O O O O O O O O Hf Hf O Hf O Hf Hf Hf O O Hf O O O O O O O O Hf O O O O O O Hf O O Hf O Hf Hf O Hf O Hf Hf Hf O O O Li Ce Li O Ce O Li O O O Ce O O Ce Li O O O", "tags": "011000001100101101111111010100100110011011101011111001101100001100000110122221121212221222111222221221211121111121112211121121211222111122212122111111111111111111", "positions_angstrom": [[5.218, 5.362, 8.26], [2.569, 6.704, 13.506], [8.288, 3.728, 9.689], [4.324, 3.213, 6.372], [1.137, 1.319, 6.187], [6.629, 0.207, 6.39], [0.399, 10.289, 8.342], [4.559, 6.758, 7.702], [1.455, 6.443, 11.353], [2.304, 10.182, 13.574], [2.836, 3.386, 5.73], [2.194, 7.564, 6.917], [8.71, 10.281, 12.956], [7.838, 1.337, 8.507], [1.014, 3.028, 9.492], [8.743, 6.225, 10.138], [4.456, 1.588, 6.5], [8.908, 8.871, 9.897], [3.643, 3.606, 16.97], [9.325, 3.824, 13.51], [5.525, 5.271, 9.826], [4.071, 10.135, 9.567], [4.759, 2.651, 11.312], [3.245, 3.028, 11.693], [0.028, 6.51, 5.769], [5.945, 4.977, 17.287], [10.154, 7.907, 7.922], [8.403, 7.659, 10.87], [5.563, 3.87, 5.496], [4.366, 4.037, 7.794], [10.232, 5.012, 16.107], [4.326, 9.26, 6.549], [7.028, 4.199, 6.197], [9.348, 4.971, 9.383], [5.77, 6.052, 12.646], [3.38, 8.829, 8.914], [7.637, 2.713, 6.406], [3.538, 0.114, 10.901], [2.737, 2.335, 13.068], [1.472, 2.885, 6.466], [3.949, 7.095, 11.111], [6.865, 1.724, 13.302], [4.949, 4.323, 16.169], [0.607, 7.782, 6.599], [2.893, 6.17, 12.023], [0.201, 0.11, 6.72], [8.271, 1.281, 12.646], [3.377, 4.627, 11.963], [9.522, 2.264, 13.091], [7.314, 7.125, 15.255], [0.964, 8.846, 10.302], [1.792, 2.91, 8.058], [9.182, 0.542, 6.409], [5.463, 7.378, 11.766], [8.632, 2.109, 9.684], [9.522, 5.233, 7.819], [8.025, 1.559, 11.047], [2.124, 2.689, 10.588], [10.381, 8.952, 9.155], [7.81, 1.194, 6.905], [5.103, 0.162, 6.942], [3.623, 8.076, 7.488], [0.341, 4.469, 9.792], [10.242, 2.003, 9.546], [5.194, 0.178, 8.549], [0.514, 9.245, 5.885], [6.644, 5.122, 7.492], [0.252, 3.848, 5.993], [9.777, 5.136, 6.231], [2.833, 1.114, 14.084], [10.9, 6.119, 15.176], [8.309, 4.967, 5.51], [3.044, 8.048, 15.852], [5.86, 8.311, 21.536], [5.861, 5.592, 21.352], [2.363, 6.847, 22.934], [2.362, 5.593, 21.352], [5.493, 0.643, 17.098], [9.283, 5.658, 19.301], [5.858, 1.591, 22.925], [9.392, 7.562, 18.799], [4.108, 0.298, 23.29], [3.988, 1.398, 19.006], [7.609, 9.429, 21.822], [0.61, 4.184, 21.839], [2.357, 3.066, 21.543], [3.655, 8.113, 17.848], [7.606, 2.739, 23.359], [9.356, 1.591, 22.928], [9.359, 3.07, 21.547], [1.732, 1.842, 18.09], [0.372, 6.735, 13.123], [5.726, 3.093, 15.511], [7.608, 7.993, 23.356], [2.353, 0.343, 21.338], [9.363, 5.598, 21.358], [9.356, 0.344, 21.339], [2.361, 8.313, 21.535], [6.488, 9.664, 14.843], [0.607, 2.738, 23.361], [5.858, 0.34, 21.338], [5.17, 8.529, 12.845], [4.109, 4.181, 21.832], [2.284, 0.26, 19.269], [3.93, 9.327, 19.545], [3.587, 1.518, 16.947], [4.111, 7.995, 23.354], [2.313, 4.512, 18.568], [5.884, 0.632, 19.098], [1.629, 9.433, 15.404], [7.531, 9.856, 19.57], [5.469, 7.791, 17.216], [5.86, 6.845, 22.934], [10.547, 9.994, 16.574], [8.372, 1.008, 15.612], [2.754, 10.001, 17.345], [7.606, 0.297, 23.295], [4.113, 5.55, 23.307], [9.389, 1.205, 18.347], [8.165, 8.925, 17.033], [1.856, 1.272, 15.435], [4.11, 9.43, 21.818], [8.019, 4.098, 19.782], [4.076, 4.275, 19.64], [7.61, 5.55, 23.312], [9.072, 5.537, 17.145], [9.36, 8.316, 21.544], [0.64, 9.647, 19.61], [6.075, 4.442, 19.184], [5.86, 3.066, 21.54], [0.618, 5.551, 23.315], [2.356, 1.591, 22.926], [0.559, 4.563, 19.608], [6.388, 1.183, 15.204], [7.443, 7.095, 17.302], [7.199, 6.236, 19.089], [0.611, 9.432, 21.82], [0.605, 0.297, 23.295], [9.362, 6.848, 22.94], [9.303, 9.587, 18.612], [7.609, 4.184, 21.837], [7.881, 4.291, 12.948], [4.107, 2.739, 23.356], [0.614, 7.994, 23.354], [2.241, 7.647, 10.145], [5.247, 7.612, 14.76], [1.856, 9.928, 11.629], [6.753, 7.787, 10.86], [6.257, 4.141, 11.623], [10.419, 4.81, 12.904], [2.512, 6.156, 15.307], [0.84, 4.179, 16.955], [9.126, 7.518, 12.316], [4.216, 1.006, 14.909], [8.595, 9.202, 14.82], [0.285, 8.506, 14.292], [4.401, 5.53, 15.27], [10.28, 1.769, 16.627], [8.605, 2.26, 19.7], [6.525, 2.408, 18.954], [2.709, 6.376, 18.14], [9.494, 3.837, 15.17]]}, "run_times": ["melt and quench of 2 cells with the learned potential PET-MAD, 64 runs (162 atoms): 2,129 to 5,358 s each on 4 vCPUs (AMD EPYC, Intel Xeon).", "r²SCAN relaxation, 128 runs (162 atoms): 332 to 5,263 s each on 16 vCPUs (AMD EPYC, Intel Xeon).", "HSE06 single point, 4 runs (162 atoms): 456 to 1,578 s each on 16 vCPUs (AMD EPYC, Intel Xeon)."]}